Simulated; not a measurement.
{"formula": "SrGeTeO6", "space_group": "P312", "property": "point defect", "of": {"defect": "Ge on Te's site"}, "method": {"name": "DD-RSH-CAM supercell at one k-point, with the atoms held where r²SCAN left them after a search in PBEsol, and corrected for its size", "program": "VASP 6.6.1, with our DFT code for the band gap and the permittivities, and pydefect 0.10.1 for the correction", "known_error": "This sort of defect wasn't checked systematically, but donors' levels deeper than 0.1 eV were 0.4 eV from measured ones on average, and anion vacancies' 0.2 eV."}, "notes": ["Charges from +2 to −2 were calculated, in a supercell of 72 atoms whose images lie 10.2 Å apart. There, at one mean-value k-point, away from Γ, VASP relaxed 18 defect structures with PBEsol, and then, with r²SCAN, the best at each charge that the defect held. A relaxation stops, often at its first step in the second functional, once it is predicted to gain under 4 meV more in the first or 8 meV in the second, and that gain is counted. One that runs out of steps may have up to 50 meV left. The size correction (after Kumagai and Oba) uses a static permittivity of 6.9 to 10.1 by axis.", "Each charge's spin was chosen at a k-point that splits degenerate levels, and in PBEsol unless another came close there, so a higher one may be the true one. Only the nearest neighbours are listed, so longer bonds may be left out.", "In our tests on nine oxides of Zn, Cd or main-group metals, DD-RSH-CAM's gap was always wider than the measured one, by 0.7 eV on average. So this gap may be too wide, and levels may lie nearer one edge or both than is given.", "The remaining notes are on the crystal's structure and ground state.", "The gap in r²SCAN is typically 20 to 30% too narrow, by our tests."], "caution": "Some of these results are doubtful; see the notes after them.", "values": {"host_band_gap_eV": 7.18, "stable_charges": null, "transition_levels": [{"charges": "+1/-1", "above_valence_band_eV": null, "below_conduction_band_eV": null}, {"charges": "-1/-2", "above_valence_band_eV": 4.06, "below_conduction_band_eV": 3.12}]}, "structure": {"cell": {"a": 5.079, "c": 5.442}, "sites": [["Sr", "1a", 0, 0, 0], ["Ge", "1d", "1/3", "2/3", 0.5], ["Te", "1f", "2/3", "1/3", 0.5], ["O", "6l", 0.004, 0.3823, 0.6977]], "relaxed_in": "r²SCAN", "starting_structure": "a measured one from the Crystallography Open Database"}, "ground_state": {"method": "r²SCAN", "program": "our DFT code", "energy_above_hull_meV_per_atom": 0, "magnetic_order": "none"}, "notes_on_the_results": {"notes": ["VASP then ran DD-RSH-CAM on five of the defect's structures and on the perfect cell, with the atoms held. Those are the states that were stable in r²SCAN or might become so, and the hybrid hasn't tested any other charge. The valence-band top is the perfect cell's highest level, moved by r²SCAN's step from its k-point to the true top, and the gap of 7.2 eV is DD-RSH-CAM's by our DFT code. These values leave out spin–orbit coupling, which hardly changes the ground state's gap. DD-RSH-CAM's share of exact exchange falls from 100% at short range to 31% at long range, which is the inverse of the crystal's electronic permittivity, and is half way between at 0.3 Å.", "The study in r²SCAN has these doubts. At a charge of +1, but for the move of the valence-band top to HSE06's, holes are bound hardly more deeply than in the perfect crystal, if at all, and may lie on the host. So that charge isn't counted. At a charge of 0 the second hole comes out 1.74 eV less deep than the first, but from plain r²SCAN, which tends to spread such carriers. So that charge may well lie lower, and its energy and levels aren't settled. By this method a hole also traps itself in the perfect crystal, by 0.89 eV, so no more than the rest of its depth binds it to the defect. Whether a charge more positive than 0 is stable isn't known, since that turns on an energy that this method can't give. The hybrid ran only on its structures, so a level beside a charge of +1 and 0 isn't settled here either.", "As the Fermi level rises through the gap, the defect's charge seems to go from +1 to −1, then −2. (+1/−1) isn't settled, and came out 2.40 eV above the valence-band top and 4.78 eV below the conduction-band bottom. It takes more than one electron at once, but there the charge 0 lies 0.02 eV higher, so near that a negative U isn't shown. (−1/−2) lies 4.06 eV above the valence-band top and 3.12 eV below the conduction-band bottom.", "Counting from the valence-band top, the study from r²SCAN's energies, in HSE06's gap of 5.1 eV, has (+1/0) at 1.15 eV; (0/−1) unsettled at 1.19 eV; (−1/−2) at 2.93 eV. That puts (+1/0) 3.98 eV and (−1/−2) 2.19 eV below HSE06's conduction-band bottom. That study's energy at a charge of −1 isn't plain r²SCAN's, whose self-interaction tends to spread a carrier. The trapped hole's energy is taken from its orbital, as calculated in the same structure without that carrier. Not all of that study's levels are settled.", "At a charge of −2, it has 6 O at 1.91 Å, where Te had 6 O at 1.93 Å. At a charge of −1, with one unpaired electron and 86% of the atoms' spin on one O, it has 6 O at 1.86 to 2.03 Å, where Te had 6 O at 1.93 Å. At a charge of +1, with three unpaired electrons and 70% of the atoms' spin on three O, it has 6 O at 1.88 Å, where Te had 6 O at 1.93 Å.", "At a charge of +1, DD-RSH-CAM leaves a force of 3.8 eV/Å, net of any in the perfect cell, on an atom, so that state might gain up to some tenths of an eV by relaxing. With self-interaction taken out, the study in r²SCAN traps a hole 2.93 eV from the valence-band top, at a charge of −1. Methods can differ by half an eV or more on such a carrier, even on one structure."]}, "run_times": {"this_property": ["Our DFT code, r²SCAN DFPT permittivity and Born charges with their ground state (9 atoms, 81 k-points, further k-points of its own for the field's response): 16 s on 4 vCPUs (AMD EPYC).", "Our DFT code, RPA@r²SCAN dielectric matrix at one q-point with its ground state (9 atoms, 2×2×2 k-mesh, 1,091 empty bands, 150 eV screening cutoff): 17 s on 16 vCPUs (AMD EPYC).", "Our DFT code, DD-RSH-CAM single point (9 atoms, 4×4×4 k-mesh): 19 s on 16 vCPUs (AMD EPYC).", "Our DFT code, DD-RSH-CAM's screened stand-in single point with band energies (9 atoms, 4×4×4 k-mesh, bands at 1 k-point): 30 s on 16 vCPUs (AMD EPYC).", "Our DFT code, r²SCAN single point (9 atoms, 81 k-points): 11 s on 4 vCPUs (AMD EPYC).", "Our DFT code, HSE06 single point with band energies (9 atoms, 4×4×4 k-mesh, bands at 1 k-point): 19 s on 16 vCPUs (AMD EPYC).", "Our DFT code, r²SCAN single point with band energies (9 atoms, 6×6×6 k-mesh, bands at 4 k-points): 11 s on 4 vCPUs (AMD EPYC).", "Our DFT code, r²SCAN DFPT Γ-point phonons, permittivity and Born charges with their ground state (9 atoms, 81 k-points, further k-points of its own for the field's response): 14 s on 16 vCPUs (AMD EPYC).", "pydefect, finite-size charge corrections, 29 runs: 1 to 4 s each on 4 vCPUs, summing to 70 s.", "Its runs, timed or not, include those on the perfect crystal, and the semilocal search for the defect's structures."]}}